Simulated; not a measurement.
{"formula": "Y3Rh4In", "space_group": "P4/mmm", "property": "orbital make-up of the electronic states", "method": {"name": "r²SCAN, with Löwdin's projections of the states", "program": "our DFT code", "known_error": "In our tests on 61 crystals, our DFT code and VASP agreed within 0.05 eV on a centre and 1 point on a share nine times in ten, but another choice of orbitals often changes a share by 10 to 60% of itself, and typically moves a centre by 0.1 eV, or by 0.3 for an early metal's d and 0.7 for a metal's p."}, "notes": ["Our DFT code projects the states on free atoms' orbitals, made orthogonal by Löwdin's method, and our own script averages over energy, so counts and shares are approximate.", "A shell's centre is the mean energy of the middle 80% of its filled states, over all its element's atoms, and its marks are the means around their 10% and 90% points. Its count includes its share of the bonds, so a formally empty shell has one too.", "Energies are from the Fermi level, and states are counted down to −12 eV, or −17 for Y 4d, In 5s and In 5p. A shell may have gaps between its marks, so its centre is a mean and needn't be a level. Weight in a distant band can pull a mark far out, and the centre too.", "Densities of states are of both spins, and are converged to about 5%, except beside narrow peaks and in dips. Those at the Fermi level are averaged over about 0.1 eV, so beside a steep edge they take in its tail.", "The rest of the states lies in shells that aren't named, such as most elements' outer s, or in no orbital, as between the atoms. Most metals' empty p shells aren't projected on, so their neighbours' counts and shares take in part of that weight.", "The d shell of Y is wide enough to take in part of the neighbours' states, so its weight in the filled states and at the Fermi level can be too high.", "These states are calculated without spin–orbit coupling, which would split In 5p."], "values": {"filled_shells": {"Y 4d": {"electrons_per_atom": 2.0, "centre_eV": -2.68, "lower_mark_eV": -4.2, "upper_mark_eV": -0.8}, "Rh 4d": {"electrons_per_atom": 8.4, "centre_eV": -2.46, "lower_mark_eV": -3.6, "upper_mark_eV": -1.4}, "In 5s": {"electrons_per_atom": 1.1, "centre_eV": -6.49, "lower_mark_eV": -7.4, "upper_mark_eV": -2.4}, "In 5p": {"electrons_per_atom": 2.1, "centre_eV": -3.18, "lower_mark_eV": -4.5, "upper_mark_eV": -0.9}}, "states_at_the_fermi_level_per_eV_per_atom": 0.41, "mean_states_per_eV_per_atom_in_ranges_from_the_fermi_level": {"−1.5 to 0 eV": 0.5, "−0.3 to 0 eV": 0.36, "0 to 0.3 eV": 0.44, "0 to 1.5 eV": 0.56}, "shares_at_the_fermi_level_percent": {"Rh 4d": 47, "Y 4d": 26, "In 5p": 11, "In 5s": 1, "the rest": 15}, "states_at_the_fermi_level_per_eV_per_atom_of_its_element": {"Y 4d": 0.28, "Rh 4d": 0.39, "In 5s": 0.03, "In 5p": 0.38}}, "structure": {"cell": {"a": 4.73, "c": 6.766}, "sites": [["Y", "1a", 0, 0, 0], ["Y", "1b", 0, 0, 0.5], ["Y", "1c", 0.5, 0.5, 0], ["Rh", "4i", 0, 0.5, 0.2535], ["In", "1d", 0.5, 0.5, 0.5]], "relaxed_in": "r²SCAN", "starting_structure": "a calculated one from the Alexandria database"}, "ground_state": {"method": "r²SCAN", "program": "our DFT code", "energy_above_hull_meV_per_atom": 23, "magnetic_order": "none"}, "notes_on_the_results": {"notes": ["Within 1.5 eV of the Fermi level the density of states, per eV and atom and averaged over about 0.1 eV, is highest (1.20) at the lower end of that range. Within 1.5 eV of the Fermi level it is lowest (0.28) at −0.50 eV.", "The remaining notes are on the crystal's structure and ground state.", "Another structure of this formula, one built by analogy with a form of Y₃MgRh₄, in space group R-3m, lies 6 meV per atom below the crystal."]}, "run_times": {"this_property": ["Our DFT code, r²SCAN single point with density of states (8 atoms, 384 k-points, 1,960-point k-mesh for the density of states): 7 s on 16 vCPUs (AMD EPYC)."]}}